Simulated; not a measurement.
{"series": "Responses to fields and strains: Fluorite oxides with 2 Lu on cation sites and 1 anion vacancy, in a cell of 32 formula units, as a (111) film at +2% strain", "what_changes": "the host", "about": "These values are gathered from the members' own records, and the series may have further members that aren't given here. A pair of members is compared in the methods that have both. The methods disagree on it if two put it in opposite orders, each by more than any stated margin, and it's otherwise too close to tell if one is within that margin. Signs are counted likewise. A percentage is null where the mean size is within the margin. Agreement between methods doesn't show that they're right.", "quantities": [{"quantity": "the polar phase's static permittivity normal to the film", "methods_and_checks": ["DFT, for one domain at 0 K, from structures that the learned potential PET-MAD proposed. Each functional has its own relaxations. Against measurements, the static permittivity of stress-free cells in r²SCAN+rVV10 had errors of −31 to +145% (8 values) in HfO2 and its alloys and −11 to +27% (6 values) in ZrO2 and its alloys."], "members": [{"member": "Hf0.5Zr0.5O2", "r²SCAN+rVV10": 24.1, "r²SCAN": 25.0, "PBEsol": 25.6, "LDA": 24.4}, {"member": "HfO2", "r²SCAN+rVV10": 21.8, "r²SCAN": 22.6, "PBEsol": 23.3, "LDA": 22.2}, {"member": "ZrO2", "r²SCAN+rVV10": 27.8, "r²SCAN": 28.8, "PBEsol": 29.3, "LDA": 27.7}], "agreement": {"margin": 0.3, "all methods": {"on_each_member's_sign": {"agree": 3, "disagree": 0}, "on_each_pair's_order": {"agree": 3, "disagree": 0}}, "r²SCAN against r²SCAN+rVV10": {"on_each_member's_sign": {"agree": 3, "disagree": 0}, "on_each_pair's_order": {"agree": 3, "disagree": 0}, "mean_difference": 0.9, "mean_absolute_difference_as_percent_of_the_mean_size": 3.7, "mean_absolute_difference_in_changes_between_members_as_percent_of_their_mean_size": 3.3}, "PBEsol against r²SCAN+rVV10": {"on_each_member's_sign": {"agree": 3, "disagree": 0}, "on_each_pair's_order": {"agree": 3, "disagree": 0}, "mean_difference": 1.5, "mean_absolute_difference_as_percent_of_the_mean_size": 6.1, "mean_absolute_difference_in_changes_between_members_as_percent_of_their_mean_size": 0.0}, "LDA against r²SCAN+rVV10": {"on_each_member's_sign": {"agree": 3, "disagree": 0}, "on_each_pair's_order": {"agree": 3, "disagree": 0}, "mean_difference": 0.2, "mean_absolute_difference_as_percent_of_the_mean_size": 1.1, "mean_absolute_difference_in_changes_between_members_as_percent_of_their_mean_size": 8.3}}}, {"quantity": "the polar phase's e33, in C/m²", "methods_and_checks": ["DFT, for one domain at 0 K, from structures that the learned potential PET-MAD proposed. Each functional has its own relaxations. Signs are for an axis along the polarisation, as counted from the fluorite structure. This quantity wasn't checked against measurements in HfO2 or ZrO2."], "members": [{"member": "Hf0.5Zr0.5O2", "r²SCAN+rVV10": -1.22, "r²SCAN": -1.23, "PBEsol": -1.15, "LDA": -1.17}, {"member": "HfO2", "r²SCAN+rVV10": -1.26, "r²SCAN": -1.38, "PBEsol": -1.21, "LDA": -1.15}, {"member": "ZrO2", "r²SCAN+rVV10": -1.27, "r²SCAN": -1.27, "PBEsol": -1.2, "LDA": -1.18}], "agreement": {"margin": 0.015, "all methods": {"on_each_member's_sign": {"agree": 3, "disagree": 0}, "on_each_pair's_order": {"agree": 0, "disagree": 2, "too_close_to_tell": 1}}, "r²SCAN against r²SCAN+rVV10": {"on_each_member's_sign": {"agree": 3, "disagree": 0}, "on_each_pair's_order": {"agree": 2, "disagree": 0, "too_close_to_tell": 1}, "mean_difference": -0.0433, "mean_absolute_difference_as_percent_of_the_mean_size": 3.5, "mean_absolute_difference_in_changes_between_members_as_percent_of_their_mean_size": 240.0}, "PBEsol against r²SCAN+rVV10": {"on_each_member's_sign": {"agree": 3, "disagree": 0}, "on_each_pair's_order": {"agree": 2, "disagree": 0, "too_close_to_tell": 1}, "mean_difference": 0.0633, "mean_absolute_difference_as_percent_of_the_mean_size": 5.1, "mean_absolute_difference_in_changes_between_members_as_percent_of_their_mean_size": 40.0}, "LDA against r²SCAN+rVV10": {"on_each_member's_sign": {"agree": 3, "disagree": 0}, "on_each_pair's_order": {"agree": 0, "disagree": 1, "too_close_to_tell": 2}, "mean_difference": 0.0833, "mean_absolute_difference_as_percent_of_the_mean_size": 6.7, "mean_absolute_difference_in_changes_between_members_as_percent_of_their_mean_size": 120.0}}}, {"quantity": "the polar phase's d33 with its plane clamped, in pm/V", "methods_and_checks": ["DFT, for one domain at 0 K, from structures that the learned potential PET-MAD proposed. Each functional has its own relaxations. Signs are for an axis along the polarisation, as counted from the fluorite structure. This quantity wasn't checked against measurements in HfO2 or ZrO2."], "members": [{"member": "Hf0.5Zr0.5O2", "r²SCAN+rVV10": 0.26, "r²SCAN": 0.21, "PBEsol": 0.58, "LDA": 1.02}, {"member": "HfO2", "r²SCAN+rVV10": 0.01, "r²SCAN": -0.15, "PBEsol": 0.27, "LDA": 0.66}, {"member": "ZrO2", "r²SCAN+rVV10": 1.44, "r²SCAN": 1.43, "PBEsol": 1.84, "LDA": 2.44}], "agreement": {"margin": 0.05, "all methods": {"on_each_member's_sign": {"agree": 2, "disagree": 1}, "on_each_pair's_order": {"agree": 3, "disagree": 0}}, "r²SCAN against r²SCAN+rVV10": {"on_each_member's_sign": {"agree": 2, "disagree": 0, "too_close_to_tell": 1}, "on_each_pair's_order": {"agree": 3, "disagree": 0}, "mean_difference": -0.0733, "mean_absolute_difference_as_percent_of_the_mean_size": 12.9, "mean_absolute_difference_in_changes_between_members_as_percent_of_their_mean_size": 10.5}, "PBEsol against r²SCAN+rVV10": {"on_each_member's_sign": {"agree": 2, "disagree": 0, "too_close_to_tell": 1}, "on_each_pair's_order": {"agree": 3, "disagree": 0}, "mean_difference": 0.327, "mean_absolute_difference_as_percent_of_the_mean_size": 57.3, "mean_absolute_difference_in_changes_between_members_as_percent_of_their_mean_size": 9.8}, "LDA against r²SCAN+rVV10": {"on_each_member's_sign": {"agree": 2, "disagree": 0, "too_close_to_tell": 1}, "on_each_pair's_order": {"agree": 3, "disagree": 0}, "mean_difference": 0.803, "mean_absolute_difference_as_percent_of_the_mean_size": 140.9, "mean_absolute_difference_in_changes_between_members_as_percent_of_their_mean_size": 24.5}}}, {"quantity": "the tetragonal phase's static permittivity normal to the film, with its fourfold axis at about 55° to the film's normal", "methods_and_checks": ["DFT, for one domain at 0 K, from structures that the learned potential PET-MAD proposed. Each functional has its own relaxations. Against measurements, the static permittivity of stress-free cells in r²SCAN+rVV10 had errors of −31 to +145% (8 values) in HfO2 and its alloys and −11 to +27% (6 values) in ZrO2 and its alloys."], "members": [{"member": "Hf0.5Zr0.5O2", "note": "In every method the tetragonal cell has distorted with the cell's own period, and only 34 to 42% of the Hf and Zr that could have eight bonds keep them. That can halve its permittivity.", "r²SCAN+rVV10": 25.1, "r²SCAN": 26.3, "PBEsol": 26.6, "LDA": 24.8}, {"member": "HfO2", "note": "In every method the tetragonal cell has distorted with the cell's own period, and only 19 to 34% of the Hf and Zr that could have eight bonds keep them. That can halve its permittivity.", "r²SCAN+rVV10": 24.1, "r²SCAN": 25.2, "PBEsol": 25.2, "LDA": 23.5}, {"member": "ZrO2", "note": "In r²SCAN+rVV10, r²SCAN and PBEsol the tetragonal cell has distorted with the cell's own period, and only 38 to 69% of the Hf and Zr that could have eight bonds keep them. That can halve its permittivity. The other methods are in a less distorted form.", "r²SCAN+rVV10": 27.8, "r²SCAN": 30.6, "PBEsol": 28.9, "LDA": 27.2}], "agreement": {"margin": 0.3, "all methods": {"on_each_member's_sign": {"agree": 3, "disagree": 0}, "on_each_pair's_order": {"agree": 3, "disagree": 0}}, "r²SCAN against r²SCAN+rVV10": {"on_each_member's_sign": {"agree": 3, "disagree": 0}, "on_each_pair's_order": {"agree": 3, "disagree": 0}, "mean_difference": 1.7, "mean_absolute_difference_as_percent_of_the_mean_size": 6.6, "mean_absolute_difference_in_changes_between_members_as_percent_of_their_mean_size": 45.9}, "PBEsol against r²SCAN+rVV10": {"on_each_member's_sign": {"agree": 3, "disagree": 0}, "on_each_pair's_order": {"agree": 3, "disagree": 0}, "mean_difference": 1.23, "mean_absolute_difference_as_percent_of_the_mean_size": 4.8, "mean_absolute_difference_in_changes_between_members_as_percent_of_their_mean_size": 10.8}, "LDA against r²SCAN+rVV10": {"on_each_member's_sign": {"agree": 3, "disagree": 0}, "on_each_pair's_order": {"agree": 3, "disagree": 0}, "mean_difference": -0.5, "mean_absolute_difference_as_percent_of_the_mean_size": 1.9, "mean_absolute_difference_in_changes_between_members_as_percent_of_their_mean_size": 8.1}}}, {"quantity": "the monoclinic phase's static permittivity normal to the film, with its long axis (when stress-free) at about 55° to the film's normal, its twofold axis at about 55° to the film's normal and the normal within its obtuse angle", "methods_and_checks": ["DFT, for one domain at 0 K, from structures that the learned potential PET-MAD proposed. Each functional has its own relaxations. Against measurements, the static permittivity of stress-free cells in r²SCAN+rVV10 had errors of −31 to +145% (8 values) in HfO2 and its alloys and −11 to +27% (6 values) in ZrO2 and its alloys."], "members": [{"member": "Hf0.5Zr0.5O2", "r²SCAN+rVV10": 19.8, "r²SCAN": 20.1, "PBEsol": 20.6, "LDA": 19.5}, {"member": "HfO2", "r²SCAN+rVV10": 18.6, "r²SCAN": 18.9, "PBEsol": 19.4, "LDA": 18.5}, {"member": "ZrO2", "r²SCAN+rVV10": 21.2, "r²SCAN": 21.5, "PBEsol": 21.9, "LDA": 20.6}], "agreement": {"margin": 0.2, "all methods": {"on_each_member's_sign": {"agree": 3, "disagree": 0}, "on_each_pair's_order": {"agree": 3, "disagree": 0}}, "r²SCAN against r²SCAN+rVV10": {"on_each_member's_sign": {"agree": 3, "disagree": 0}, "on_each_pair's_order": {"agree": 3, "disagree": 0}, "mean_difference": 0.3, "mean_absolute_difference_as_percent_of_the_mean_size": 1.5, "mean_absolute_difference_in_changes_between_members_as_percent_of_their_mean_size": 0.0}, "PBEsol against r²SCAN+rVV10": {"on_each_member's_sign": {"agree": 3, "disagree": 0}, "on_each_pair's_order": {"agree": 3, "disagree": 0}, "mean_difference": 0.767, "mean_absolute_difference_as_percent_of_the_mean_size": 3.9, "mean_absolute_difference_in_changes_between_members_as_percent_of_their_mean_size": 3.8}, "LDA against r²SCAN+rVV10": {"on_each_member's_sign": {"agree": 3, "disagree": 0}, "on_each_pair's_order": {"agree": 3, "disagree": 0}, "mean_difference": -0.333, "mean_absolute_difference_as_percent_of_the_mean_size": 1.7, "mean_absolute_difference_in_changes_between_members_as_percent_of_their_mean_size": 19.2}}}]}